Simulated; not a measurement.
{"property": "hyperfine couplings of a paramagnetic defect, as ESR and ENDOR would see them", "host": "orthorhombic Si₂N₂O", "formula": "Si2N2O", "defect": "Al on a site of Si next to F on a site of O", "symbol": "Al_Si–F_O", "charge": -1, "spin_S": "1/2", "method": "Every coupling is calculated by DFT, and not measured, in the plane-wave PAW program VASP 6.6.1 (a patched build), with the tensors as in Szász, Hornos, Marsman and Gali (Phys. Rev. B 88, 075202). Each is under its method's name: the screened hybrid HSE06; DD-PBE0, an unscreened hybrid with a share of 1/ε∞ = 0.311 of exact exchange (with ε∞ from r²SCAN in our DFT code); the meta-GGA r²SCAN; or the GGA PBEsol. With less exact exchange a trapped carrier tends to spread further. The cell has 160 sites, on r²SCAN's lattice from our DFT code, with the Γ point alone, a cutoff of 400 eV and the PAW files Al_GW, F, N, O and Si_GW. The starting structure and the spin came from an earlier search over sites, shapes and spins, in r²SCAN and HSE06 in our DFT code. HSE06 relaxed it at that spin, aiming at forces under 0.05 eV/Å. Each method was then made self-consistent at that one structure and spin, from HSE06's orbitals. The contact term includes VASP's perturbative term for the core's polarisation at F, N and O, which VASP finds with a GGA's potential in every method. It leaves out the frozen core's polarisation at Al and Si. The calculation is scalar-relativistic, with no spin–orbit coupling, and so has no g shift and no orbital term. It has no vibrations either. Nuclear spins, moments and abundances are from EasySpin's table, after Stone (IAEA INDC(NDS)-0658 and 0650).", "lab_check": "For nuclei other than transition-metal guests' own, the method passed its check against 73 measured couplings of 45 centres: HSE06's median error in a coupling's size was 7%, with 65 within 30%. DD-PBE0's was 7%, r²SCAN's 10% and PBEsol's 19%. HSE06's median error in 16 measured quadrupole couplings' sizes was 8%, and 58 of 71 centres had the point group of their source's model. Signs weren't checked, and many of the measured values were read from abstracts or from others' tables. Another 8 measured centres have no finished calculation.", "known_error": "In tests in HSE06 on a few centres, the largest coupling of the atom with the most spin changed by up to 7% in a cell twice as large (5 centres, in SiC, AlN, Si₃N₄ and HfO₂), by up to 3% with a higher cutoff and finer grids (9 centres), and by under 1% when relaxed further (10). In the first two of those tests, weaker couplings changed by up to 11% and 6%. All of those were at the Γ point. For five more centres in smaller cells of InGaZnO₄, In₂O₃ and ZnO, three of them at a mean-value point, the higher cutoff and finer grids changed none by over 4%. In narrower gaps the spin reaches further, and the errors are larger: for Se⁺ in Si, in PBEsol, 512 sites on a mesh changed the nearest Si's coupling by about 20%, and a weaker one by over a factor of two. Each PAW file was tested on a few small radicals or free ions, against all-electron X2C in PySCF in the same functional, with the coupling's operator by our own code. Each isotope below has VASP's error in a for the worst test with s-like spin, and for the worst with pure p or d spin, whose a comes from polarisation alone, where there was such a test. Those errors are percentages of the all-electron HSE06 value, and a positive one lies on the side away from zero. With p or d spin, much of r²SCAN's and PBEsol's difference from HSE06 in a is this error in the core's treatment, so b and the atoms' spins compare the functionals more fairly. The field gradients weren't tested in that way. Quadrupole couplings of B, Zn, Ga, Ge and In may be somewhat off. Searching 61 defects again, with three times the random moves, found a lower state at 7 of their 183 stable charges (4%).", "definitions": "Couplings are for H = S·A·I, with the state's whole spin S, and include the sign of the isotope's magnetic moment. The isotropic part a is the contact term. The axial part b is half of the dipolar principal value of largest size, so an axial tensor has a + 2b along its axis and a − b across it. At g = 2, 28.0 MHz splits a line by 1 mT. Vzz is the electric field gradient's principal value of largest size, and η is |Vxx − Vyy|/|Vzz|. In the methods other than HSE06, b and Vzz are from the principal values whose axes lie nearest to HSE06's. An atom's spin is the net spin, in electrons, of all the space that is nearer to it than to any other atom, so a vacancy's is shared among its neighbours. The parts by angular momentum are those within its PAW sphere, which misses much of a diffuse orbital and can take in some of a neighbour's. Places are in Å from the defect's middle. They and the axes are in the Cartesian frame of the primitive cell below. A small v is a vacancy.", "notes": ["In the search this charge was never the lowest, at any Fermi level in the gap, so it would be seen only out of equilibrium, as after light or irradiation.", "The quadrupole coupling of Al may be somewhat too small, through its PAW file."], "structure_in_HSE06": {"in_words": "One F lies between the sites, with 1 Al at 1.84 Å and 1 Si at 1.93 Å. One Al lies on a 4-fold site of Si, with 3 N at 1.83 to 1.87 Å and 1 F at 1.84 Å. A 2-fold site of O is empty, 1.07 Å from the F and 1.46 Å from the Al. Those two atoms are 1.84 Å apart.", "atoms_as_element_x_y_z_spin": ["F -0.48 0.69 -0.27 0.15", "Al 0.94 -0.46 -0.01 0.12", "Si -1.92 -0.56 0.05 0.44", "N 1.44 -0.71 -1.75 0.01", "N 2.05 0.74 0.82 0.00", "N 1.39 -2.10 0.78 0.04"]}, "spin_on_all_atoms_by_element": {"HSE06": {"Al": 0.12, "F": 0.15, "N": 0.21, "O": 0.03, "Si": 0.48}, "DD-PBE0": {"Al": 0.12, "F": 0.15, "N": 0.21, "O": 0.03, "Si": 0.48}, "r²SCAN": {"Al": 0.12, "F": 0.15, "N": 0.22, "O": 0.03, "Si": 0.47}, "PBEsol": {"Al": 0.12, "F": 0.15, "N": 0.23, "O": 0.04, "Si": 0.46}}, "isotopes": {"¹⁹F": {"I": "1/2", "γ/2π_MHz/T": 40.078, "natural_abundance_percent": 100.0, "tests_on_radicals": {"with s-like spin": {"all_electron_a_in_HSE06_MHz": 999, "VASP's_error_percent": {"HSE06": -1, "r²SCAN": 7, "PBEsol": 0}}, "with pure p spin": {"all_electron_a_in_HSE06_MHz": 153, "VASP's_error_percent": {"HSE06": 32, "r²SCAN": 205, "PBEsol": 59}}, "VASP's_error_in_b_in_HSE06_percent": 1}}, "²⁷Al": {"I": "5/2", "γ/2π_MHz/T": 11.103, "Q_barn": 0.1466, "natural_abundance_percent": 100.0, "tests_on_radicals": {"with s-like spin": {"all_electron_a_in_HSE06_MHz": 640, "VASP's_error_percent": {"HSE06": -1, "r²SCAN": -5, "PBEsol": 0}}, "with pure p spin": {"all_electron_a_in_HSE06_MHz": -118, "VASP's_error_percent": {"HSE06": 4, "r²SCAN": 11, "PBEsol": -4}}, "VASP's_error_in_b_in_HSE06_percent": 0}}, "²⁹Si": {"I": "1/2", "γ/2π_MHz/T": -8.465, "natural_abundance_percent": 4.6832, "tests_on_radicals": {"with s-like spin": {"all_electron_a_in_HSE06_MHz": -416, "VASP's_error_percent": {"HSE06": 1, "r²SCAN": -5, "PBEsol": 2}}, "with pure p spin": {"all_electron_a_in_HSE06_MHz": -145, "VASP's_error_percent": {"HSE06": 3, "r²SCAN": -15, "PBEsol": 8}}, "VASP's_error_in_b_in_HSE06_percent": -1}}, "¹⁴N": {"I": "1", "γ/2π_MHz/T": 3.078, "Q_barn": 0.02044, "natural_abundance_percent": 99.632, "tests_on_radicals": {"with s-like spin": {"all_electron_a_in_HSE06_MHz": 127, "VASP's_error_percent": {"HSE06": 2, "r²SCAN": 13, "PBEsol": 5}}, "with pure p spin": {"all_electron_a_in_HSE06_MHz": 26.2, "VASP's_error_percent": {"HSE06": 6, "r²SCAN": 67, "PBEsol": 22}}, "VASP's_error_in_b_in_HSE06_percent": 3}}, "¹⁷O": {"I": "5/2", "γ/2π_MHz/T": -5.774, "Q_barn": -0.0256, "natural_abundance_percent": 0.038, "tests_on_radicals": {"with s-like spin": {"all_electron_a_in_HSE06_MHz": -275, "VASP's_error_percent": {"HSE06": 3, "r²SCAN": 15, "PBEsol": 6}}, "with pure p spin": {"all_electron_a_in_HSE06_MHz": -58.8, "VASP's_error_percent": {"HSE06": 5, "r²SCAN": 69, "PBEsol": 19}}, "VASP's_error_in_b_in_HSE06_percent": 2}}}, "about_the_shells": "No symmetry was imposed on the runs. The approximate point group has those of the crystal's operations that keep the nearby atoms within 0.07 Å (0.2 Å in a flexible network, if its bonds match), and the main spins and their couplings within 15%, in HSE06 or on a mesh if one was run. Spins and tensors are averaged over it, since the supercell and its k-point often have less symmetry than the defect. Where they split like nuclei by more than that, the group found is too low. A shell is the nuclei of one element that lie about as far from the defect's middle and whose principal values match within about 5% of the largest, by symmetry or by chance. Its values are their mean, and its place, neighbours and axis are those of one of them. Only the defect's own atoms, those with the most spin and the most strongly coupled are given, and none that lies nearly as close to the defect's image in the next cell. The values are for one frozen structure, whose spin can be gathered on fewer atoms than ESR finds. A real centre that hops or tunnels between like distortions shows their average, and one on another of the host's sites may differ.", "approximate_point_group": "C1", "shells": [{"nucleus": "¹⁹F", "count": 1, "role": "the defect's own", "place_Å": "-0.48 0.69 -0.27", "from_the_nearest_atom_with_the_most_spin_Å": 1.93, "neighbours": "1 Al at 1.84 Å and 1 Si at 1.93 Å", "spin_on_each_atom": {"HSE06": 0.154, "DD-PBE0": 0.154, "r²SCAN": 0.154, "PBEsol": 0.154}, "spin_in_its_sphere_in_HSE06": {"s": 0.009, "p": 0.102}, "isotropic_a_MHz": {"HSE06": 923, "DD-PBE0": 949, "r²SCAN": 959, "PBEsol": 819}, "core's_part_of_a_in_HSE06_MHz": -155, "axial_b_MHz": {"HSE06": 242, "DD-PBE0": 243, "r²SCAN": 245, "PBEsol": 234}, "principal_values_in_HSE06_MHz": [1407, 686, 676], "axis_of_b_in_HSE06": "0.21 0.90 -0.39"}, {"nucleus": "²⁷Al", "count": 1, "role": "the defect's own", "place_Å": "0.94 -0.46 -0.01", "from_the_nearest_atom_with_the_most_spin_Å": 2.86, "neighbours": "3 N at 1.83 to 1.87 Å and 1 F at 1.84 Å", "spin_on_each_atom": {"HSE06": 0.123, "DD-PBE0": 0.122, "r²SCAN": 0.119, "PBEsol": 0.123}, "spin_in_its_sphere_in_HSE06": {"s": 0.007, "p": 0.015, "d": 0.006}, "isotropic_a_MHz": {"HSE06": 58.3, "DD-PBE0": 56.0, "r²SCAN": 60.2, "PBEsol": 72.2}, "axial_b_MHz": {"HSE06": 8.02, "DD-PBE0": 7.95, "r²SCAN": 7.86, "PBEsol": 8.24}, "principal_values_in_HSE06_MHz": [74.3, 50.8, 49.8], "axis_of_b_in_HSE06": "0.94 0.26 -0.24", "quadrupole_coupling_eQVzz/h_MHz": {"HSE06": 9.69, "DD-PBE0": 9.83, "r²SCAN": 9.2, "PBEsol": 9.08}, "η_in_HSE06": 0.44}, {"nucleus": "²⁹Si", "count": 1, "role": "the one with the most spin in HSE06", "place_Å": "-1.92 -0.56 0.05", "neighbours": "3 N at 1.75 to 1.78 Å and 1 F at 1.93 Å", "spin_on_each_atom": {"HSE06": 0.439, "DD-PBE0": 0.443, "r²SCAN": 0.437, "PBEsol": 0.409}, "spin_in_its_sphere_in_HSE06": {"s": 0.073, "p": 0.113, "d": 0.018}, "isotropic_a_MHz": {"HSE06": -677, "DD-PBE0": -683, "r²SCAN": -690, "PBEsol": -640}, "axial_b_MHz": {"HSE06": -41.1, "DD-PBE0": -41.7, "r²SCAN": -40.6, "PBEsol": -37.2}, "principal_values_in_HSE06_MHz": [-759, -639, -632], "axis_of_b_in_HSE06": "0.95 -0.16 0.28"}, {"nucleus": "¹⁴N", "count": 1, "place_Å": "-2.46 -2.07 0.81", "from_the_nearest_atom_with_the_most_spin_Å": 1.78, "neighbours": "3 Si at 1.71 to 1.78 Å", "spin_on_each_atom": {"HSE06": 0.104, "DD-PBE0": 0.104, "r²SCAN": 0.104, "PBEsol": 0.104}, "spin_in_its_sphere_in_HSE06": {"s": 0.017, "p": 0.057}, "isotropic_a_MHz": {"HSE06": 51.7, "DD-PBE0": 52.1, "r²SCAN": 54.7, "PBEsol": 50.3}, "core's_part_of_a_in_HSE06_MHz": -3.54, "axial_b_MHz": {"HSE06": 4.59, "DD-PBE0": 4.62, "r²SCAN": 4.74, "PBEsol": 4.42}, "principal_values_in_HSE06_MHz": [60.9, 47.4, 46.9], "axis_of_b_in_HSE06": "0.82 0.48 -0.30", "quadrupole_coupling_eQVzz/h_MHz": {"HSE06": -2.19, "DD-PBE0": -2.21, "r²SCAN": -2.09, "PBEsol": -2.05}, "η_in_HSE06": 0.12}, {"nucleus": "²⁹Si", "count": 1, "place_Å": "-3.36 -3.31 0.03", "from_the_nearest_atom_with_the_most_spin_Å": 3.1, "neighbours": "1 O at 1.63 Å and 3 N at 1.71 to 1.73 Å", "spin_on_each_atom": {"HSE06": 0.015, "DD-PBE0": 0.014, "r²SCAN": 0.015, "PBEsol": 0.016}, "spin_in_its_sphere_in_HSE06": {"s": 0.004, "p": 0.006, "d": 0.003}, "isotropic_a_MHz": {"HSE06": -33.8, "DD-PBE0": -32.8, "r²SCAN": -35.6, "PBEsol": -37.3}, "axial_b_MHz": {"HSE06": -2.63, "DD-PBE0": -2.61, "r²SCAN": -2.73, "PBEsol": -2.65}, "principal_values_in_HSE06_MHz": [-39.0, -31.3, -31.0], "axis_of_b_in_HSE06": "0.14 0.63 0.77"}, {"nucleus": "¹⁴N", "count": 1, "place_Å": "1.39 -2.10 0.78", "from_the_nearest_atom_with_the_most_spin_Å": 3.72, "neighbours": "2 Si at 1.69 to 1.70 Å and 1 Al at 1.87 Å", "spin_on_each_atom": {"HSE06": 0.039, "DD-PBE0": 0.039, "r²SCAN": 0.041, "PBEsol": 0.041}, "spin_in_its_sphere_in_HSE06": {"s": 0.006, "p": 0.018}, "isotropic_a_MHz": {"HSE06": 17.6, "DD-PBE0": 17.5, "r²SCAN": 19.4, "PBEsol": 18.2}, "core's_part_of_a_in_HSE06_MHz": -1.06, "axial_b_MHz": {"HSE06": 1.51, "DD-PBE0": 1.53, "r²SCAN": 1.66, "PBEsol": 1.5}, "principal_values_in_HSE06_MHz": [20.6, 16.1, 16.0], "axis_of_b_in_HSE06": "0.86 -0.43 0.28", "quadrupole_coupling_eQVzz/h_MHz": {"HSE06": -1.86, "DD-PBE0": -1.88, "r²SCAN": -1.77, "PBEsol": -1.73}, "η_in_HSE06": 0.47}, {"nucleus": "¹⁴N", "count": 1, "place_Å": "-2.38 -0.72 -1.63", "from_the_nearest_atom_with_the_most_spin_Å": 1.75, "neighbours": "3 Si at 1.72 to 1.75 Å", "spin_on_each_atom": {"HSE06": 0.022, "DD-PBE0": 0.022, "r²SCAN": 0.022, "PBEsol": 0.024}, "spin_in_its_sphere_in_HSE06": {"s": 0.003, "p": 0.011}, "isotropic_a_MHz": {"HSE06": 8.53, "DD-PBE0": 8.49, "r²SCAN": 9.11, "PBEsol": 8.69}, "core's_part_of_a_in_HSE06_MHz": -0.76, "axial_b_MHz": {"HSE06": 1.1, "DD-PBE0": 1.1, "r²SCAN": 1.1, "PBEsol": 1.1}, "principal_values_in_HSE06_MHz": [10.7, 7.5, 7.37], "axis_of_b_in_HSE06": "0.85 0.14 0.51", "quadrupole_coupling_eQVzz/h_MHz": {"HSE06": -2.4, "DD-PBE0": -2.41, "r²SCAN": -2.3, "PBEsol": -2.23}, "η_in_HSE06": 0.18}, {"nucleus": "¹⁷O", "count": 1, "place_Å": "-4.94 -3.01 0.27", "from_the_nearest_atom_with_the_most_spin_Å": 3.9, "neighbours": "2 Si at 1.62 to 1.63 Å", "spin_on_each_atom": {"HSE06": 0.005, "DD-PBE0": 0.005, "r²SCAN": 0.005, "PBEsol": 0.006}, "spin_in_its_sphere_in_HSE06": {"s": 0.001, "p": 0.002}, "isotropic_a_MHz": {"HSE06": -8.96, "DD-PBE0": -8.58, "r²SCAN": -10.3, "PBEsol": -11.0}, "core's_part_of_a_in_HSE06_MHz": 0.25, "axial_b_MHz": {"HSE06": -0.62, "DD-PBE0": -0.61, "r²SCAN": -0.68, "PBEsol": -0.67}, "principal_values_in_HSE06_MHz": [-10.2, -8.4, -8.29], "axis_of_b_in_HSE06": "0.80 0.37 0.47", "quadrupole_coupling_eQVzz/h_MHz": {"HSE06": -5.37, "DD-PBE0": -5.41, "r²SCAN": -5.12, "PBEsol": -5.06}, "η_in_HSE06": 0.08}], "agreement_between_methods": {"about": "Each is against HSE06. The overlap is 1 − Σ|s − s′|/Σ(|s| + |s′|) over all atoms, and is 1 where their spins are the same. The counts and the mean are over the shells above that have a principal value of 5 MHz or more in HSE06, and the mean is of the changes' sizes, in the principal value whose axis lies nearest to that of HSE06's largest.", "DD-PBE0": {"overlap_of_the_atoms'_spins": 1.0, "shells_with_the_same_sign_of_a": "8 of 8", "same_strongest_shell": true, "mean_change_in_the_largest_principal_value_percent": 2}, "r²SCAN": {"overlap_of_the_atoms'_spins": 0.99, "shells_with_the_same_sign_of_a": "8 of 8", "same_strongest_shell": true, "mean_change_in_the_largest_principal_value_percent": 6}, "PBEsol": {"overlap_of_the_atoms'_spins": 0.97, "shells_with_the_same_sign_of_a": "8 of 8", "same_strongest_shell": true, "mean_change_in_the_largest_principal_value_percent": 9}}, "host_crystal": {"space_group": "Cmc2_1", "primitive_cell_Å": ["0.0000 0.0000 4.8559", "4.4423 2.7505 0.0000", "-4.4423 2.7505 0.0000"], "supercell_matrix": [[-2, 2, 1], [-2, -2, -1], [0, -2, 1]], "nearest_image_Å": 13.5}, "run_times": ["a rough start in PBEsol or PBEsol+U, an HSE06 relaxation, and the couplings in HSE06 and then in the three other methods, in VASP (160 atoms): 3,966 s on 16 vCPUs (Intel Xeon)."]}